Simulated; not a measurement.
{"formula": "CuMnIrS4", "space_group": "Imma", "property": "magnetocrystalline anisotropy and orbital moments", "method": {"name": "r²SCAN with spin–orbit coupling, in the projected form, by second variation, summed by tetrahedra, without the spins' canting", "program": "dft", "known_error": "On 20 ferromagnetic metals in our tests, given their measured structures and orders, it had the measured easy direction for 16 and the anisotropy constant within a factor of two for 10, but another order can reverse its sign. r²SCAN has no unique form for spins that can tilt. On 60 random magnets with small cells, in the DFT code but with smearing, older PAW data and coarser k-meshes, the spin–orbit part in its multicollinear form, which we trust less, differed from the projected form's by a median of 21%, and had the other sign for 6."}, "notes": ["The anisotropy field is 2K/M, the magnetic hardness is √(K/μ₀M²), and the bound on the energy product is for a coercivity as large as that field.", "With so heavy an element, second variation can be a third off a self-consistent result.", "The anisotropy is for 0 K, and includes the dipolar energy. We haven't tested the orbital moments against measurements.", "An element's sites are numbered as they come in the structure.", "The remaining notes are on the crystal's structure and ground state.", "Without a U, r²SCAN can turn an insulating sulfide or selenide with moments into a metal, as r²SCAN did GaV₄S₈ in our tests, though most such metals had no gap in HSE06 either.", "r²SCAN can give a metal moments that are too large, or that the real one lacks, and can choose the wrong order."], "structure": {"cell": {"a": 6.867, "b": 7.08, "c": 9.767}, "sites": [["Cu", "4e", 0, 0.25, 0.628], ["Mn", "4c", 0.25, 0.25, 0.25], ["Ir", "4a", 0, 0, 0], ["S", "8h", 0, 0.0171, 0.243], ["S", "8i", 0.2298, 0.25, 0.0068]], "relaxed_in": "r²SCAN", "starting_structure": "a calculated one from the Alexandria database"}, "values": {"anisotropy_constant_MJ_per_m3": 0.4, "anisotropy_energy_meV_per_magnetic_atom": 0.29, "easy_axis": "a", "hard_axis": "c", "direction_is_clear_of_the_k_point_error": true, "anisotropy_field_T": 3.4, "magnetic_hardness_parameter": 2.37, "bound_on_the_energy_product_kJ_per_m3": 18, "spin_magnetisation_T": 0.3, "orbital_moments_μB": {"spins along a": {"Cu": 0.003, "Mn": -0.005, "Ir": 0.006, "S1": 0.002, "S2": 0.006}, "spins along b": {"Cu": 0.007, "Mn": -0.003, "Ir": 0.017, "S1": 0.003, "S2": 0.007}}}, "ground_state": {"method": "r²SCAN", "program": "dft", "energy_above_hull_meV_per_atom": 0, "magnetic_order": "ferromagnetic"}, "notes_on_the_results": {"notes": ["Spin–orbit coupling is added to the collinear state by second variation. In r²SCAN the spin moments within atomic spheres are Cu −0.10, Mn 3.25, Ir −0.06, S1 −0.07, S2 −0.05 μB.", "The easiest direction is a. Spins along b cost 0.294 meV per magnetic atom more, and along c, the hardest, 0.742. The barrier between the first two is K = 0.396 MJ/m³, to within about 0.050 from the k-points and how they are summed.", "In meV per magnetic atom, the energy along b less that along a is made of +0.308 from spin–orbit coupling in second variation with smearing, −0.054 from removing the smearing and +0.040 from the dipolar fields between the atoms (without a sample's shape). Half the change in each element's spin–orbit energy is Cu −0.047, Mn +0.074, Ir +0.187, S −0.003. That splits what two elements cause together equally between them, and would add up to the first part if second order were exact.", "Orbital moments are means over a site's atoms, projected on orthogonalised (Löwdin) atomic orbitals, in second variation, and positive where parallel to the atom's spin.", "The dipolar part is summed over the spin density of the run without spin–orbit coupling. It leaves out each atom's field on itself, taking an atom to be all the points that lie nearest to it.", "In its projected form, r²SCAN sees the spin density only along the direction that is being tested, so a tilt of the spins away from that direction has no exchange field. Symmetry lets the spins cant when they lie along some of these directions. The projected form leaves out the energy of that canting, which can exceed the whole anisotropy, and reverse its sign.", "The finest k-mesh has 1,536 points. The directions' energies are summed on it by tetrahedra, which have no smearing but converge more slowly with the k-mesh. The density, the spin and orbital moments and the elements' shares have a Gaussian smearing of 0.1 eV. The PAW data and the cutoff, of 627 eV, are the defaults of the DFT code."]}, "run_times": {"this_property": ["r²SCAN single point (14 atoms, 192 k-points, spin-polarised): 30 s on 4 vCPUs (Intel Xeon).", "NumPy and SciPy, dipolar sum over the spin density: 9 s on 4 vCPUs (Intel Xeon).", "r²SCAN single point with force-theorem magnetic anisotropy, continued from the converged state (14 atoms, 192 k-points, 1,536-point k-mesh for the non-self-consistent bands, spin-polarised): 4.0 min on 4 vCPUs (Intel Xeon).", "Together these used 19 vCPU-minutes."]}}